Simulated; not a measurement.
{"series": "Monolayers with Fe on the site of a cation", "what_changes": "the host", "about": "These values are gathered from the members' own records, and the series may have further members that aren't given here. A pair of members is compared in the methods that have both. The methods disagree on it if two put it in opposite orders, each by more than any stated margin, and it's otherwise too close to tell if one is within that margin. Signs are counted likewise. A percentage is null where the mean size is within the margin. Agreement between methods doesn't show that they're right.", "quantities": [{"quantity": "the neutral defect's formation energy, with every element from its own phase, in eV", "methods_and_checks": ["Plane-wave DFT, of single defects or pairs in free-standing monolayers, in cells of 72 to 252 sites at Γ, with no spin–orbit coupling. Each charge's lowest shape and spin was searched for, and charged cells are corrected to a lone defect. HSE06, r²SCAN+rVV10 and rev-vdW-DF2 are relaxed on their own lattices. The screened hybrid, whose exact exchange follows the sheet's screening, is a single point on HSE06's structure. X_Y is X on a site of Y, v a vacancy, ad an adatom and i an interstitial. The levels missed their lab check, by about 15% of the gap against 12 that were measured on substrates, and ordered those no better than chance. HSE06's type of doping was right in 24 of 26 cases. No formation energy was checked against a measurement."], "members": [{"member": "Fe_Mo in MoS₂", "note": "Its reservoir is a metal that HSE06 suits poorly.", "HSE06": 3.74, "r²SCAN+rVV10": 3.54, "rev-vdW-DF2": 3.0}, {"member": "Fe_W in WS₂", "note": "Its reservoir is a metal that HSE06 suits poorly.", "HSE06": 3.4, "r²SCAN+rVV10": 3.3, "rev-vdW-DF2": 3.03}, {"member": "Fe_W in WSe₂", "note": "Its reservoir is a metal that HSE06 suits poorly.", "HSE06": 2.67, "r²SCAN+rVV10": 2.67, "rev-vdW-DF2": 2.18}, {"member": "Fe_Mo in MoSe₂", "note": "Its reservoir is a metal that HSE06 suits poorly.", "HSE06": 3.09, "r²SCAN+rVV10": 2.93, "rev-vdW-DF2": 2.42}, {"member": "Fe_Mo in MoTe₂", "note": "Its reservoir is a metal that HSE06 suits poorly.", "HSE06": 2.19, "r²SCAN+rVV10": 1.92, "rev-vdW-DF2": 1.52}, {"member": "Fe_B in h-BN", "note": "Its reservoir is a metal that HSE06 suits poorly. The defect bends or strains the whole cell, so its energies depend on the cell's size, and a substrate would change them.", "HSE06": 5.66, "r²SCAN+rVV10": 6.12, "rev-vdW-DF2": 6.39}, {"member": "Fe_In in InSe", "note": "Its reservoir is a metal that HSE06 suits poorly.", "HSE06": 1.09, "r²SCAN+rVV10": 1.68, "rev-vdW-DF2": 1.84}, {"member": "Fe_Hf in HfS₂", "note": "Its reservoir is a metal that HSE06 suits poorly. At the charge 0, r²SCAN+rVV10 has another shape or spin than HSE06, and rev-vdW-DF2 starts from that.", "HSE06": 5.16, "r²SCAN+rVV10": 5.29, "rev-vdW-DF2": 4.85}, {"member": "Fe_Zr in ZrS₂", "note": "Its reservoir is a metal that HSE06 suits poorly.", "HSE06": 5.2, "r²SCAN+rVV10": 5.37, "rev-vdW-DF2": 5.19}, {"member": "Fe_Hf in HfSe₂", "note": "Its reservoir is a metal that HSE06 suits poorly. A carrier spreads over the cell, so this value depends on the cell's size. In r²SCAN+rVV10 it moves by +0.27 eV from Γ to the zone's boundary.", "HSE06": 4.29, "r²SCAN+rVV10": 4.57, "rev-vdW-DF2": 4.49}, {"member": "Fe_Zr in ZrSe₂", "note": "Its reservoir is a metal that HSE06 suits poorly. A carrier spreads over the cell, so this value depends on the cell's size. In r²SCAN+rVV10 it moves by +0.27 eV from Γ to the zone's boundary.", "HSE06": 4.44, "r²SCAN+rVV10": 4.79, "rev-vdW-DF2": 4.65}, {"member": "Fe_Pt in PtSe₂", "note": "Its reservoir is a metal that HSE06 suits poorly.", "HSE06": 0.98, "r²SCAN+rVV10": 0.79, "rev-vdW-DF2": 0.82}, {"member": "Fe_Pt in PtS₂", "note": "Its reservoir is a metal that HSE06 suits poorly.", "HSE06": 0.81, "r²SCAN+rVV10": 0.53, "rev-vdW-DF2": 0.55}, {"member": "Fe_Sn in SnS₂", "note": "Its reservoir is a metal that HSE06 suits poorly.", "HSE06": 0.92, "r²SCAN+rVV10": 0.98, "rev-vdW-DF2": 0.74}, {"member": "Fe_Pd in PdSe₂", "note": "Its reservoir is a metal that HSE06 suits poorly. At the charge 0, r²SCAN+rVV10 has another shape or spin than HSE06, and rev-vdW-DF2 starts from that.", "HSE06": 0.78, "r²SCAN+rVV10": 0.88, "rev-vdW-DF2": 1.0}, {"member": "Fe_Mo in MoSSe", "note": "Its reservoir is a metal that HSE06 suits poorly.", "HSE06": 3.34, "r²SCAN+rVV10": 3.22, "rev-vdW-DF2": 2.69}, {"member": "Fe_W in WSSe", "note": "Its reservoir is a metal that HSE06 suits poorly.", "HSE06": 2.98, "r²SCAN+rVV10": 2.92, "rev-vdW-DF2": 2.56}, {"member": "Fe_W in WTe₂", "note": "Its reservoir is a metal that HSE06 suits poorly.", "HSE06": 1.75, "r²SCAN+rVV10": 1.35, "rev-vdW-DF2": 1.0}, {"member": "Fe_Pd in PdS₂", "note": "Its reservoir is a metal that HSE06 suits poorly.", "HSE06": 0.55, "r²SCAN+rVV10": 0.57, "rev-vdW-DF2": 0.65}], "agreement": {"margin": 0.1, "all methods": {"on_each_member's_sign": {"agree": 19, "disagree": 0}, "on_each_pair's_order": {"agree": 158, "disagree": 5, "too_close_to_tell": 8}}, "r²SCAN+rVV10 against HSE06": {"on_each_member's_sign": {"agree": 19, "disagree": 0}, "on_each_pair's_order": {"agree": 162, "disagree": 1, "too_close_to_tell": 8}, "mean_difference": 0.02, "mean_absolute_difference_as_percent_of_the_mean_size": 7.4, "mean_absolute_difference_in_changes_between_members_as_percent_of_their_mean_size": 15.5}, "rev-vdW-DF2 against HSE06": {"on_each_member's_sign": {"agree": 19, "disagree": 0}, "on_each_pair's_order": {"agree": 158, "disagree": 5, "too_close_to_tell": 8}, "mean_difference": -0.183, "mean_absolute_difference_as_percent_of_the_mean_size": 14.9, "mean_absolute_difference_in_changes_between_members_as_percent_of_their_mean_size": 26.9}}}, {"quantity": "the (+1/0) level, in eV above the middle of each method's own gap", "methods_and_checks": ["Plane-wave DFT, of single defects or pairs in free-standing monolayers, in cells of 72 to 252 sites at Γ, with no spin–orbit coupling. Each charge's lowest shape and spin was searched for, and charged cells are corrected to a lone defect. HSE06, r²SCAN+rVV10 and rev-vdW-DF2 are relaxed on their own lattices. The screened hybrid, whose exact exchange follows the sheet's screening, is a single point on HSE06's structure. X_Y is X on a site of Y, v a vacancy, ad an adatom and i an interstitial. The levels missed their lab check, by about 15% of the gap against 12 that were measured on substrates, and ordered those no better than chance. HSE06's type of doping was right in 24 of 26 cases. No formation energy was checked against a measurement."], "members": [{"member": "Fe_Mo in MoS₂", "note": "HSE06's gap is 2.22 eV.", "HSE06": -0.88, "screened hybrid": -0.62, "r²SCAN+rVV10": -0.5, "rev-vdW-DF2": -0.4}, {"member": "Fe_W in WS₂", "note": "HSE06's gap is 2.36 eV.", "HSE06": -1.16, "screened hybrid": -0.91, "r²SCAN+rVV10": -0.72, "rev-vdW-DF2": -0.42}, {"member": "Fe_W in WSe₂", "note": "HSE06's gap is 2.08 eV.", "HSE06": -1.02, "screened hybrid": -0.82, "r²SCAN+rVV10": -0.59, "rev-vdW-DF2": -0.5}, {"member": "Fe_Mo in MoSe₂", "note": "HSE06's gap is 1.98 eV.", "HSE06": -0.78, "screened hybrid": -0.58, "r²SCAN+rVV10": -0.51, "rev-vdW-DF2": -0.41}, {"member": "Fe_Mo in MoTe₂", "note": "HSE06's gap is 1.57 eV.", "HSE06": -0.44, "screened hybrid": -0.44, "r²SCAN+rVV10": -0.44, "rev-vdW-DF2": -0.32}, {"member": "Fe_B in h-BN", "note": "HSE06's gap is 5.67 eV.", "HSE06": -3.22, "screened hybrid": -3.22, "r²SCAN+rVV10": -2.83, "rev-vdW-DF2": -2.01}, {"member": "Fe_In in InSe", "note": "HSE06's gap is 2.27 eV. At the charge +1, r²SCAN+rVV10 has another shape or spin than HSE06, and rev-vdW-DF2 starts from that.", "HSE06": -0.58, "screened hybrid": -0.81, "r²SCAN+rVV10": -0.73, "rev-vdW-DF2": -0.38}, {"member": "Fe_Hf in HfS₂", "note": "HSE06's gap is 2.18 eV. At the charge +1, r²SCAN+rVV10 has another shape or spin than HSE06, and rev-vdW-DF2 starts from that. At the charge 0, r²SCAN+rVV10 has another shape or spin than HSE06, and rev-vdW-DF2 starts from that.", "HSE06": -0.93, "screened hybrid": -1.17, "r²SCAN+rVV10": -0.81, "rev-vdW-DF2": -0.71}, {"member": "Fe_Zr in ZrS₂", "note": "HSE06's gap is 2.05 eV. At the charge +1, r²SCAN+rVV10 has another shape or spin than HSE06, and rev-vdW-DF2 starts from that. In HSE06 the charge 0 is never the lowest (negative U).", "HSE06": -0.36, "screened hybrid": -0.58, "r²SCAN+rVV10": -0.63, "rev-vdW-DF2": -0.3}, {"member": "Fe_Hf in HfSe₂", "note": "No such level was found in or near the gap."}, {"member": "Fe_Zr in ZrSe₂", "note": "No such level was found in or near the gap."}, {"member": "Fe_Pt in PtSe₂", "note": "HSE06's gap is 1.98 eV.", "HSE06": -1.12, "screened hybrid": -0.94, "r²SCAN+rVV10": -0.88, "rev-vdW-DF2": -0.73}, {"member": "Fe_Pt in PtS₂", "note": "HSE06's gap is 2.69 eV.", "HSE06": -1.27, "screened hybrid": -1.12, "r²SCAN+rVV10": -1.01, "rev-vdW-DF2": -0.86}, {"member": "Fe_Sn in SnS₂", "note": "HSE06's gap is 2.52 eV. At the charge +1, r²SCAN+rVV10 has another shape or spin than HSE06, and rev-vdW-DF2 starts from that.", "HSE06": -0.33, "screened hybrid": -0.51, "r²SCAN+rVV10": -0.9, "rev-vdW-DF2": -0.73}, {"member": "Fe_Pd in PdSe₂", "note": "HSE06's gap is 2.21 eV. At the charge 0, r²SCAN+rVV10 has another shape or spin than HSE06, and rev-vdW-DF2 starts from that.", "HSE06": -0.91, "screened hybrid": -0.72, "r²SCAN+rVV10": -0.94, "rev-vdW-DF2": -0.87}, {"member": "Fe_Mo in MoSSe", "note": "HSE06's gap is 2.10 eV.", "HSE06": -0.82, "screened hybrid": -0.6, "r²SCAN+rVV10": -0.48, "rev-vdW-DF2": -0.38}, {"member": "Fe_W in WSSe", "note": "HSE06's gap is 2.24 eV.", "HSE06": -1.08, "screened hybrid": -0.86, "r²SCAN+rVV10": -0.68, "rev-vdW-DF2": -0.48}, {"member": "Fe_W in WTe₂", "note": "HSE06's gap is 1.53 eV.", "HSE06": -0.47, "screened hybrid": -0.53, "r²SCAN+rVV10": -0.49, "rev-vdW-DF2": -0.37}, {"member": "Fe_Pd in PdS₂", "note": "HSE06's gap is 2.19 eV.", "HSE06": -1.02, "screened hybrid": -1.04, "r²SCAN+rVV10": -0.98, "rev-vdW-DF2": -0.87}], "agreement": {"margin": 0.1, "all methods": {"on_each_member's_sign": {"agree": 17, "disagree": 0}, "on_each_pair's_order": {"agree": 55, "disagree": 27, "too_close_to_tell": 54}}, "screened hybrid against HSE06": {"on_each_member's_sign": {"agree": 17, "disagree": 0}, "on_each_pair's_order": {"agree": 90, "disagree": 7, "too_close_to_tell": 39}, "mean_difference": 0.0541, "mean_absolute_difference_as_percent_of_the_mean_size": 17.2, "mean_absolute_difference_in_changes_between_members_as_percent_of_their_mean_size": 35.4}, "r²SCAN+rVV10 against HSE06": {"on_each_member's_sign": {"agree": 17, "disagree": 0}, "on_each_pair's_order": {"agree": 68, "disagree": 22, "too_close_to_tell": 46}, "mean_difference": 0.134, "mean_absolute_difference_as_percent_of_the_mean_size": 26.5, "mean_absolute_difference_in_changes_between_members_as_percent_of_their_mean_size": 53.7}, "rev-vdW-DF2 against HSE06": {"on_each_member's_sign": {"agree": 17, "disagree": 0}, "on_each_pair's_order": {"agree": 66, "disagree": 16, "too_close_to_tell": 54}, "mean_difference": 0.332, "mean_absolute_difference_as_percent_of_the_mean_size": 39.4, "mean_absolute_difference_in_changes_between_members_as_percent_of_their_mean_size": 64.7}}}, {"quantity": "the (0/-1) level, in eV above the middle of each method's own gap", "methods_and_checks": ["Plane-wave DFT, of single defects or pairs in free-standing monolayers, in cells of 72 to 252 sites at Γ, with no spin–orbit coupling. Each charge's lowest shape and spin was searched for, and charged cells are corrected to a lone defect. HSE06, r²SCAN+rVV10 and rev-vdW-DF2 are relaxed on their own lattices. The screened hybrid, whose exact exchange follows the sheet's screening, is a single point on HSE06's structure. X_Y is X on a site of Y, v a vacancy, ad an adatom and i an interstitial. The levels missed their lab check, by about 15% of the gap against 12 that were measured on substrates, and ordered those no better than chance. HSE06's type of doping was right in 24 of 26 cases. No formation energy was checked against a measurement."], "members": [{"member": "Fe_Mo in MoS₂", "note": "HSE06's gap is 2.22 eV.", "HSE06": 0.34, "screened hybrid": 0.39, "r²SCAN+rVV10": 0.47, "rev-vdW-DF2": 0.72}, {"member": "Fe_W in WS₂", "note": "HSE06's gap is 2.36 eV.", "HSE06": 0.27, "screened hybrid": 0.32, "r²SCAN+rVV10": 0.33, "rev-vdW-DF2": 0.64}, {"member": "Fe_W in WSe₂", "note": "HSE06's gap is 2.08 eV.", "HSE06": 0.21, "screened hybrid": 0.25, "r²SCAN+rVV10": 0.24, "rev-vdW-DF2": 0.43}, {"member": "Fe_Mo in MoSe₂", "note": "HSE06's gap is 1.98 eV.", "HSE06": 0.26, "screened hybrid": 0.3, "r²SCAN+rVV10": 0.34, "rev-vdW-DF2": 0.47}, {"member": "Fe_Mo in MoTe₂", "note": "HSE06's gap is 1.57 eV.", "HSE06": 0.09, "screened hybrid": 0.33, "r²SCAN+rVV10": 0.25, "rev-vdW-DF2": 0.36}, {"member": "Fe_B in h-BN", "note": "HSE06's gap is 5.67 eV.", "HSE06": 0.8, "screened hybrid": 1.05, "r²SCAN+rVV10": 0.73, "rev-vdW-DF2": 0.85}, {"member": "Fe_In in InSe", "note": "HSE06's gap is 2.27 eV.", "HSE06": 0.2, "screened hybrid": 0.34, "r²SCAN+rVV10": 0.44, "rev-vdW-DF2": 0.59}, {"member": "Fe_Hf in HfS₂", "note": "HSE06's gap is 2.18 eV. At the charge 0, r²SCAN+rVV10 has another shape or spin than HSE06, and rev-vdW-DF2 starts from that.", "HSE06": -0.59, "screened hybrid": -0.54, "r²SCAN+rVV10": -0.29, "rev-vdW-DF2": 0.33}, {"member": "Fe_Zr in ZrS₂", "note": "HSE06's gap is 2.05 eV. In HSE06 the charge 0 is never the lowest (negative U).", "HSE06": -0.49, "screened hybrid": -0.41, "r²SCAN+rVV10": -0.19, "rev-vdW-DF2": 0.13}, {"member": "Fe_Hf in HfSe₂", "note": "HSE06's gap is 1.36 eV. A carrier spreads over the cell, so this is a shallow, band-like level whose depth is mostly set by the cell's size, above all in the screened hybrid. In r²SCAN+rVV10 it moves by -0.23 eV from Γ to the zone's boundary.", "HSE06": -0.46, "screened hybrid": -0.47, "r²SCAN+rVV10": -0.29, "rev-vdW-DF2": -0.1}, {"member": "Fe_Zr in ZrSe₂", "note": "HSE06's gap is 1.21 eV. A carrier spreads over the cell, so this is a shallow, band-like level whose depth is mostly set by the cell's size, above all in the screened hybrid. In r²SCAN+rVV10 it moves by -0.24 eV from Γ to the zone's boundary.", "HSE06": -0.41, "screened hybrid": -0.4, "r²SCAN+rVV10": -0.26, "rev-vdW-DF2": -0.08}, {"member": "Fe_Pt in PtSe₂", "note": "HSE06's gap is 1.98 eV. At the charge -1, r²SCAN+rVV10 has another shape or spin than HSE06, and rev-vdW-DF2 starts from that.", "HSE06": 0.03, "screened hybrid": 0.3, "r²SCAN+rVV10": 0.47, "rev-vdW-DF2": 0.35}, {"member": "Fe_Pt in PtS₂", "note": "HSE06's gap is 2.69 eV. At the charge -1, r²SCAN+rVV10 has another shape or spin than HSE06, and rev-vdW-DF2 starts from that.", "HSE06": 0.11, "screened hybrid": 0.4, "r²SCAN+rVV10": 0.49, "rev-vdW-DF2": 0.37}, {"member": "Fe_Sn in SnS₂", "note": "HSE06's gap is 2.52 eV. At the charge -1, r²SCAN+rVV10 has another shape or spin than HSE06, and rev-vdW-DF2 starts from that.", "HSE06": 0.07, "screened hybrid": 0.09, "r²SCAN+rVV10": 0.38, "rev-vdW-DF2": 0.21}, {"member": "Fe_Pd in PdSe₂", "note": "HSE06's gap is 2.21 eV. At the charge 0, r²SCAN+rVV10 has another shape or spin than HSE06, and rev-vdW-DF2 starts from that. At the charge -1, r²SCAN+rVV10 has another shape or spin than HSE06, and rev-vdW-DF2 starts from that.", "HSE06": 1.17, "screened hybrid": 0.93, "r²SCAN+rVV10": 0.99, "rev-vdW-DF2": 0.64}, {"member": "Fe_Mo in MoSSe", "note": "HSE06's gap is 2.10 eV.", "HSE06": 0.33, "screened hybrid": 0.37, "r²SCAN+rVV10": 0.48, "rev-vdW-DF2": 0.54}, {"member": "Fe_W in WSSe", "note": "HSE06's gap is 2.24 eV.", "HSE06": 0.27, "screened hybrid": 0.3, "r²SCAN+rVV10": 0.32, "rev-vdW-DF2": 0.47}, {"member": "Fe_W in WTe₂", "note": "HSE06's gap is 1.53 eV.", "HSE06": 0.15, "screened hybrid": 0.35, "r²SCAN+rVV10": 0.25, "rev-vdW-DF2": 0.36}, {"member": "Fe_Pd in PdS₂", "note": "HSE06's gap is 2.19 eV. At the charge -1, r²SCAN+rVV10 has another shape or spin than HSE06, and rev-vdW-DF2 starts from that.", "HSE06": 1.37, "screened hybrid": 1.37, "r²SCAN+rVV10": 1.11, "rev-vdW-DF2": 0.77}], "agreement": {"margin": 0.1, "all methods": {"on_each_member's_sign": {"agree": 12, "disagree": 2, "too_close_to_tell": 5}, "on_each_pair's_order": {"agree": 87, "disagree": 16, "too_close_to_tell": 68}}, "screened hybrid against HSE06": {"on_each_member's_sign": {"agree": 16, "disagree": 0, "too_close_to_tell": 3}, "on_each_pair's_order": {"agree": 108, "disagree": 1, "too_close_to_tell": 62}, "mean_difference": 0.0816, "mean_absolute_difference_as_percent_of_the_mean_size": 26.9, "mean_absolute_difference_in_changes_between_members_as_percent_of_their_mean_size": 24.5}, "r²SCAN+rVV10 against HSE06": {"on_each_member's_sign": {"agree": 16, "disagree": 0, "too_close_to_tell": 3}, "on_each_pair's_order": {"agree": 106, "disagree": 9, "too_close_to_tell": 56}, "mean_difference": 0.134, "mean_absolute_difference_as_percent_of_the_mean_size": 46.7, "mean_absolute_difference_in_changes_between_members_as_percent_of_their_mean_size": 36.8}, "rev-vdW-DF2 against HSE06": {"on_each_member's_sign": {"agree": 12, "disagree": 2, "too_close_to_tell": 5}, "on_each_pair's_order": {"agree": 115, "disagree": 4, "too_close_to_tell": 52}, "mean_difference": 0.228, "mean_absolute_difference_as_percent_of_the_mean_size": 86.5, "mean_absolute_difference_in_changes_between_members_as_percent_of_their_mean_size": 60.7}}}]}